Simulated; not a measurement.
{"formula": "Cs3BO3", "space_group": "Pbam", "property": "refractive index and optical absorption", "method": {"name": "r²SCAN by independent particles, moved to HSE06's gap, without excitons, local fields, phonons or spin–orbit coupling", "program": "dft", "known_error": "In our tests on 54 crystals with direct gaps over 1.2 eV, it missed the refractive index measured below the gap by 3% on average, while Abbe numbers were about a quarter too high, and absorption near the edge was often only half the measured."}, "notes": ["The remaining notes are on the crystal's structure and ground state.", "A real form can lie above another if it is made at high pressure or temperature. DFT can also misrank two forms, as r²SCAN puts rutile above anatase, and hcp Co above bcc.", "The gap in r²SCAN is typically 20 to 30% too narrow, by our tests."], "values": {"refractive_index_at_long_wavelengths": 1.72, "electronic_permittivity": 2.97, "refractive_index_at_589_nm": 1.75, "refractive_index_at_589_nm_by_polarisation": {"along a": 1.74, "along b": 1.75, "along c": 1.76}, "birefringence_at_long_wavelengths": 0.011, "birefringence_at_589_nm": 0.013, "abbe_number": 37, "onset_of_direct_absorption_at_1_per_μm_eV": 4.59, "onset_above_band_gap_eV": 0.56, "onset_of_direct_absorption_at_10_per_μm_eV": 5.37, "direct_absorption_at_589_nm_per_μm": 0, "efficiency_of_an_ideal_solar_cell_0.5_μm_thick_by_direct_absorption_percent": 0.0}, "structure": {"cell": {"a": 11.004, "b": 11.061, "c": 10.469}, "sites": [["Cs", "4e", 0, 0, 0.184], ["Cs", "4f", 0, 0.5, 0.3154], ["Cs", "4g", 0.0193, 0.3308, 0], ["Cs", "4h", 0.1691, 0.0156, 0.5], ["Cs", "8i", 0.2467, 0.744, 0.2495], ["B", "4g", 0.2441, 0.5338, 0], ["B", "4h", 0.0342, 0.7556, 0.5], ["O", "4g", 0.1655, 0.1214, 0], ["O", "4h", 0.1204, 0.6638, 0.5], ["O", "8i", 0.0069, 0.1971, 0.3839], ["O", "8i", 0.1977, 0.4919, 0.1162]], "relaxed_in": "r²SCAN", "starting_structure": "a calculated one from the Materials Project"}, "ground_state": {"method": "r²SCAN", "program": "dft", "energy_above_hull_meV_per_atom": 6, "magnetic_order": "none"}, "notes_on_the_results": {"notes": ["Every transition is moved up by 0.87 eV, which makes the least direct gap 4.03 eV, as in HSE06. That is also its band gap.", "The transition across r²SCAN's least direct gap, at Γ, is forbidden or nearly so: its Kane energy 2|p|²/m is under 0.01 eV. The first transition at that point whose mean Kane energy is 1 eV or more lies 0.99 eV higher.", "Direct absorption that is under 1 per μm, but can still matter in a thick piece, begins at the least direct gap of 4.03 eV.", "Some polarisation reaches 1 per μm at 4.52 eV, and at 4.88 eV all of them do, a spread of 0.37 eV. By axis, it is first reached at 4.81 eV along a, 4.88 eV along b and 4.52 eV along c.", "Up to 11 eV, the mean ε₂, smoothed by 0.1 eV, has peaks of 1.7 at 5.9 eV, 1.7 at 6.5 eV, 2.0 at 8.1 eV and 1.9 at 9.6 eV.", "The onsets share the error of HSE06's gap. In our tests on crystals other than halides to which it gave 4 to 6 eV, HSE06 missed 14 measured band gaps by 0.4 eV on average, nearly always too narrow, and 28 edges of absorption by as much, either way.", "The remaining notes are on the crystal's structure and ground state.", "The crystal lies 6 meV per atom above another structure of this formula, one from our own calculations in space group Cmcm."]}, "run_times": {"this_property": ["HSE06 single point with band energies (56 atoms, 4 k-points, bands at 4 k-points): 42 s on 32 vCPUs (AMD EPYC).", "r²SCAN single point with independent-particle optics (56 atoms, 3×3×3 k-mesh, 427 bands, k·p interpolation between the k-points): 1.7 min on 16 vCPUs (AMD EPYC).", "r²SCAN single point with independent-particle optics (56 atoms, 3×3×3 k-mesh, 1 k-point for the optics, 106 empty bands): 52 s on 16 vCPUs (AMD EPYC).", "Together these used 63 vCPU-minutes."]}}